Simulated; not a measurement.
{"material": "amorphous Si₁₉Ge₁₄S₃₆Se₃₁", "family": "infrared chalcogenide glasses", "design": {"base": "S", "second": "Se", "second_percent": 31, "third": "Ge", "third_percent": 14, "fourth": "Si", "fourth_percent": 19}, "nominal_atomic_percent": {"Ge": 14.0, "S": 36.0, "Se": 31.0, "Si": 19.0}, "method": "One cell of this glass, which learned potentials quenched from the melt and DFT then relaxed. One cell's values scatter about the glass's. The melts were cooled under a load, which was chosen to bring six trial glasses near their measured densities. So fast a quench leaves more disorder than a real glass has, and the composition may really crystallise or unmix. VASP then calculated the cells in r²SCAN+rVV10 at one k-point, without spin. A cell counts as relaxed if no force is over 0.15 eV/Å. A learned potential proposes how the ions follow a strain or a field, and directions in which it slides are pinned. That can leave one cell's modulus a fifth too high. The moduli are Voigt's averages, an upper bound. Neighbours are counted within 0.4 Å of the sum of their covalent radii but not across four-membered rings, and their means are over the atoms. The mean bond length averages each kind of bond's median. The formation energy is from the elements' crystals and molecules, whose runs had their own cutoff and k-meshes, with no correction. The electrons' responses are plain r²SCAN's. The spectrum is of independent electrons on a finer mesh, with the empty bands raised by HSE06's shift. Tauc's line is fitted where α is 100,000 to 400,000 per cm. The index is at 1550 nm, from that spectrum alone. The index leaves out the defects' absorption, below the Tauc gap or under 0.25 eV in r²SCAN. A nearly gapless cell's index can be a fifth from the others'.", "check_against_measurements": {"summary": "Against measurements on chalcogenide films and glasses, this method's mean error, and its root-mean-square error in a change, were: density 3% low and 4% (32 cases, and 1 with no value); Young's modulus 14% low and 20% (32 cases); index 7% high and 11% (18 cases); dielectric constant κ 4% high and 24% (8 cases, and 2 with no value); Tauc gap 22% low and 29% (27 cases). Over amorphous materials of all sorts, they were 1% high and 2% for 50 bond lengths, and 1% high and 13% for 53 coordination numbers. Between like materials the Tauc gap did no better than predicting no change. There were too few cases to judge dielectric constant κ. No formation energy or thermal conductivity was compared.", "properties": {"density": {"bar": "met", "least_change_taken_as_resolved": "10%"}, "Young's modulus": {"bar": "missed, with an error in a change of 20%, against a bar of 13% and 44% for predicting no change", "least_change_taken_as_resolved": "22%"}, "refractive index": {"bar": "missed, with an error in a change of 11%, against a bar of 3.5% and 22% for predicting no change", "least_change_taken_as_resolved": "13%"}, "mean bond length": {"bar": "missed, with an error in a change of 2.7% among films, against a bar of 2% and 22% for predicting no change", "least_change_taken_as_resolved": "4%"}, "mean coordination number": {"bar": "missed, with an error in a change of 13% (15% among films), against a bar of 10% and 69% for predicting no change", "least_change_taken_as_resolved": "17%"}}, "failed": {"Tauc gap, between like materials": "an error in a change of 29%, against a bar of 9% and 24% for predicting no change"}}, "atoms_in_the_cell": {"Ge": 14, "S": 36, "Se": 31, "Si": 19}, "density_g_per_cm3": 2.806, "youngs_modulus_gpa": 12.713, "mean_coordination": 2.62, "mean_bond_length_angstrom": 2.245, "formation_energy_ev_per_atom": -0.416, "static_dielectric_constant": 5.676, "refractive_index": 2.033, "tauc_gap_ev": 2.493, "bulk_modulus_gpa": 8.775, "shear_modulus_gpa": 5.051, "electronic_dielectric_constant": 4.161, "hse06_gap_between_levels_at_gamma_ev": 2.404, "failures": [], "structure_from_the_learned_potential": {"cubic_cell_side_angstrom": 14.338, "positions_angstrom": {"Ge": [[5.545, 5.222, 6.457], [11.734, 7.885, 0.435], [5.572, 0.597, 14.174], [8.373, 6.198, 6.691], [7.545, 6.169, 13.282], [12.573, 3.16, 9.273], [7.309, 0.604, 2.557], [11.139, 5.674, 7.575], [3.299, 8.734, 8.977], [10.448, 9.815, 12.244], [2.983, 12.038, 4.498], [3.274, 3.253, 6.521], [8.055, 12.457, 4.478], [3.011, 8.84, 2.443]], "S": [[14.068, 14.274, 8.215], [10.702, 9.494, 1.618], [9.813, 4.608, 6.125], [11.401, 2.106, 7.676], [11.833, 11.478, 12.768], [4.475, 10.332, 4.121], [6.263, 1.837, 12.447], [10.909, 13.236, 6.546], [9.119, 0.673, 1.232], [4.836, 7.359, 2.119], [13.073, 12.146, 1.307], [13.739, 3.114, 3.067], [13.58, 13.917, 4.373], [5.503, 5.371, 13.579], [11.213, 7.763, 12.589], [6.003, 10.409, 10.592], [4.568, 8.78, 7.159], [1.949, 11.059, 6.195], [1.358, 2.805, 5.486], [3.397, 5.438, 7.018], [5.82, 1.95, 1.587], [6.444, 12.867, 2.284], [0.167, 1.078, 0.178], [3.018, 3.156, 13.875], [4.29, 7.361, 10.438], [0.373, 9.548, 12.045], [13.239, 10.711, 9.415], [13.31, 10.35, 4.033], [2.536, 1.366, 2.661], [7.6, 7.374, 11.412], [13.443, 2.071, 11.021], [5.14, 8.947, 13.494], [11.49, 5.927, 1.43], [8.258, 7.111, 0.854], [11.548, 2.47, 0.483], [14.199, 4.59, 14.254]], "Se": [[3.367, 14.041, 13.984], [13.336, 5.401, 6.668], [6.893, 12.924, 0.04], [0.343, 13.166, 11.712], [1.808, 12.232, 2.498], [5.04, 13.141, 7.021], [4.123, 14.023, 5.042], [9.158, 4.464, 13.194], [2.498, 4.972, 2.651], [1.122, 7.834, 8.694], [6.788, 6.634, 4.983], [13.929, 8.561, 0.935], [9.988, 7.755, 7.453], [9.588, 10.212, 10.077], [11.258, 13.707, 10.019], [10.244, 12.468, 3.291], [8.481, 10.31, 13.452], [7.671, 0.576, 4.83], [2.662, 10.866, 9.716], [4.42, 13.701, 10.44], [6.846, 1.474, 8.961], [10.945, 1.806, 4.328], [6.898, 5.433, 8.371], [11.063, 4.914, 9.822], [8.048, 13.321, 11.641], [0.097, 4.389, 8.47], [2.135, 7.765, 4.547], [5.343, 3.064, 5.432], [2.361, 6.756, 13.78], [3.006, 1.913, 8.471], [8.926, 4.018, 2.669]], "Si": [[11.945, 0.08, 7.97], [11.417, 13.898, 4.55], [7.89, 11.018, 11.366], [1.508, 3.073, 3.388], [10.237, 2.186, 2.191], [4.8, 0.53, 8.508], [13.581, 2.839, 0.982], [5.754, 8.474, 11.506], [6.377, 0.384, 10.9], [13.993, 12.198, 3.224], [3.186, 9.385, 5.623], [4.549, 7.091, 0.06], [13.495, 11.205, 11.492], [2.236, 1.445, 0.543], [13.417, 0.046, 10.265], [1.927, 4.77, 0.443], [9.504, 5.374, 0.931], [0.713, 9.688, 9.93], [12.697, 10.15, 1.99]]}}, "structure_relaxed_by_dft": {"cubic_cell_side_angstrom": 14.501, "positions_angstrom": {"Ge": [[5.684, 5.17, 6.787], [11.755, 8.027, 0.313], [5.622, 0.723, 14.266], [8.556, 5.939, 7.384], [7.526, 6.325, 13.491], [13.432, 2.948, 9.288], [7.399, 0.728, 2.496], [11.366, 5.321, 8.22], [3.336, 9.001, 9.013], [10.407, 9.935, 12.31], [2.877, 12.247, 4.492], [3.296, 3.348, 6.57], [8.017, 12.752, 4.394], [2.9, 8.92, 2.545]], "S": [[14.425, 13.793, 8.264], [10.77, 9.66, 1.503], [10.002, 4.377, 6.71], [12.662, 2.076, 7.351], [11.906, 11.509, 12.821], [4.365, 10.523, 4.086], [6.208, 1.906, 12.446], [11.108, 13.549, 6.619], [9.257, 0.746, 1.216], [4.778, 7.523, 2.121], [13.152, 12.314, 1.195], [13.894, 3.122, 3.089], [13.668, 14.063, 4.285], [5.485, 5.511, 13.778], [11.13, 7.86, 12.655], [5.941, 10.607, 10.797], [4.643, 9.143, 7.22], [1.872, 11.226, 6.188], [1.344, 3.08, 5.519], [3.524, 5.474, 7.278], [5.954, 2.111, 1.483], [6.5, 13.165, 2.206], [0.208, 1.138, 0.213], [3.006, 3.269, 14.052], [4.301, 7.576, 10.456], [0.278, 9.415, 12.034], [13.257, 10.68, 9.505], [13.436, 10.474, 3.876], [2.61, 1.55, 2.705], [7.554, 7.532, 11.606], [14.486, 1.749, 10.851], [5.054, 9.071, 13.633], [11.553, 6.064, 1.322], [8.275, 7.213, 0.913], [11.704, 2.546, 0.487], [14.328, 4.647, 14.432]], "Se": [[3.411, 14.321, 14.199], [13.475, 5.547, 7.111], [6.954, 13.223, 14.44], [0.329, 13.006, 11.883], [1.742, 12.484, 2.459], [5.05, 13.318, 6.962], [4.052, 14.221, 5.036], [9.105, 4.583, 13.362], [2.399, 5.15, 2.649], [1.2, 8.051, 8.553], [7.133, 6.638, 5.597], [13.97, 8.701, 0.762], [10.107, 7.313, 8.549], [9.532, 10.435, 10.166], [11.591, 14.227, 10.04], [10.299, 12.619, 3.403], [8.497, 10.527, 13.569], [7.656, 0.699, 4.788], [2.533, 11.051, 9.835], [4.337, 13.856, 10.495], [6.791, 1.39, 8.978], [11.04, 1.84, 4.32], [6.878, 5.102, 8.817], [11.594, 4.115, 10.241], [8.022, 13.539, 11.682], [0.43, 4.69, 8.737], [2.26, 7.834, 4.739], [5.383, 3.154, 5.512], [2.319, 6.842, 13.902], [2.947, 1.853, 8.4], [9.126, 4.122, 2.709]], "Si": [[12.442, 0.049, 7.937], [11.517, 14.102, 4.569], [7.85, 11.229, 11.491], [1.497, 3.217, 3.412], [10.372, 2.255, 2.179], [4.738, 0.472, 8.525], [13.746, 2.884, 1.001], [5.712, 8.636, 11.65], [6.294, 0.389, 10.954], [14.064, 12.357, 3.112], [3.204, 9.597, 5.69], [4.491, 7.222, 0.067], [13.558, 11.101, 11.583], [2.267, 1.565, 0.59], [13.863, 14.284, 10.272], [1.888, 4.868, 0.442], [9.551, 5.495, 0.923], [0.64, 9.751, 9.939], [12.778, 10.31, 1.846]]}}, "run_times": ["melt and quench on a learned NEP in LAMMPS, and an anneal on PET-MAD-S 1.6, 6 runs (100 atoms): 1,028 to 1,270 s each on 4 vCPUs (AMD EPYC).", "r²SCAN+rVV10 relaxation in VASP, 6 runs (100 atoms): 524 to 1,717 s each on 16 vCPUs (AMD EPYC, Intel Xeon).", "r²SCAN response to a field in VASP, 4 runs (100 atoms): 1,955 to 2,726 s each on 16 vCPUs (AMD EPYC).", "r²SCAN+rVV10 force constants in VASP, 4 runs (100 atoms): 564 to 1,405 s each on 16 vCPUs (AMD EPYC, Intel Xeon).", "r²SCAN+rVV10 elastic constants in VASP, 6 runs (100 atoms): 1,078 to 1,606 s each on 16 vCPUs (AMD EPYC, Intel Xeon).", "HSE06 levels in VASP, 4 runs (100 atoms): 133 to 197 s each on 16 vCPUs (AMD EPYC).", "r²SCAN optical spectrum in VASP, 4 runs (100 atoms): 634 to 961 s each on 16 vCPUs (AMD EPYC)."]}